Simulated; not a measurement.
{"formula": "CsAgZnS2", "space_group": "Cmme", "property": "Bader charges", "method": {"name": "r²SCAN+rVV10, with Bader's analysis of the density", "program": "our DFT code", "known_error": "In our tests on over 100 crystals, our DFT code's and VASP's mean charges of an element differed by 0.01 e in the median, and by about 0.3 e at most, in perchlorates, where our DFT code's match a calculation with all the electrons."}, "notes": ["A Bader charge is not an oxidation state: in a salt it's usually smaller, and in an alloy it also counts how the atoms share the space.", "Our own script averages the atoms' charges, and gives any maximum of the density on a bond between two like atoms of a non-metal or metalloid to those atoms.", "The remaining notes are on the crystal's structure and ground state.", "r²SCAN+rVV10 puts Cu's and Ag's filled d levels too high, so such a compound's gap is typically 0.6 to 1.1 eV too narrow, and can close."], "values": {"mean_charges_e": {"Cs": 0.82, "Ag": 0.27, "Zn": 0.92, "S": -1.0}, "mean_basin_volumes_Å3": {"Cs": 36.1, "Ag": 22.4, "Zn": 12.7, "S": 28.5}}, "structure": {"cell": {"a": 5.942, "b": 13.575, "c": 6.358}, "sites": [["Cs", "4g", 0, 0.25, 0.2377], ["Ag", "4c", 0, 0, 0], ["Zn", "4b", 0.25, 0, 0.5], ["S", "8m", 0, 0.1007, 0.6954]], "relaxed_in": "r²SCAN+rVV10", "starting_structure": "a calculated one, made by putting other elements into a structure from the Materials Project or the Crystallography Open Database and relaxing it with the learned potential PET-OMat"}, "ground_state": {"method": "r²SCAN+rVV10", "program": "our DFT code", "energy_above_hull_meV_per_atom": 0, "magnetic_order": "none"}, "run_times": {"this_property": ["Our DFT code, r²SCAN+rVV10 single point with Bader charges (10 atoms, 160 k-points): 35 s on 4 vCPUs (Intel Xeon)."]}}